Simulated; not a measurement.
{"formula": "Sr2MnO3Cl", "space_group": "P4/nmm", "property": "relaxed structure and formation energy", "method": {"name": "r²SCAN+U (U = 1.7 eV on Mn)", "program": "dft", "known_error": "On oxides and halides with a U in our tests, it missed measured formation enthalpies by 0.03 eV per atom and volumes by 1% on average. Its competing phases and elements may have used any of our builds. Put on one zero, their energies agreed within 0.13 meV per atom in nine of ten, but about one magnetic run in fifty ended in another state."}, "notes": ["A learned potential took the relaxation's first steps, and DFT finished it. No distortion of lower symmetry was looked for, except any that an order of spins or orbitals brings, so the crystal may be unstable against one.", "The hull is built from a list of measured and predicted phases of these elements, in the same method. Most of those were relaxed by a learned potential and then loosely by DFT, which in a few left the potential's cell as it was.", "The energies of the metals with a U, and of O₂, F₂ and Cl₂, each have a shift that is fitted to measured formation enthalpies.", "The states at the Fermi level are averaged over about 0.1 eV.", "A label such as Sr1 counts that element's sites, in the structure's order.", "The formation energy is relative to fcc Sr (ferromagnetic in r²SCAN, unlike the real metal; the moments lower that metal by about 8 meV per Sr atom), Mn's fitted energy, O₂'s fitted energy and Cl₂'s fitted energy.", "Our list of phases has no other structure of this formula, so none was compared.", "r²SCAN+U can choose the wrong magnetic order, or give one to a crystal that really has none."], "caution": "Some of these results are doubtful; see the notes after them.", "structure": {"origin_choice": 2, "cell": {"a": 3.874, "c": 14.71}, "sites": [["Sr", "2c", 0.25, 0.25, 0.0913], ["Sr", "2c", 0.25, 0.25, 0.3415], ["Mn", "2c", 0.25, 0.25, 0.79], ["O", "2c", 0.25, 0.25, 0.9256], ["O", "4f", 0.75, 0.25, 0.2297], ["Cl", "2c", 0.25, 0.25, 0.5767]], "relaxed_in": "r²SCAN+U (U = 1.7 eV on Mn)", "before_relaxation": {"source": "a measured one from the Crystallography Open Database", "space_group": "P4/nmm", "origin_choice": 2, "cell": {"a": 3.845, "c": 14.771}, "sites": [["Sr", "2c", 0.25, 0.25, 0.0913], ["Sr", "2c", 0.25, 0.25, 0.344], ["Mn", "2c", 0.25, 0.25, 0.7874], ["O", "2c", 0.25, 0.25, 0.9241], ["O", "4f", 0.75, 0.25, 0.2311], ["Cl", "2c", 0.25, 0.25, 0.5748]]}}, "values": {"formation_energy_eV_per_atom": -2.74, "energy_above_hull_meV_per_atom": 3, "band_gap_eV": 0.0, "states_at_fermi_level_per_eV_per_atom": 0.12, "unenhanced_sommerfeld_coefficient_mJ_per_K2_per_mol_of_atoms": 0.29, "density_g_per_cm3": 4.72, "volume_Å3_per_atom": 15.77, "magnetic_order": "ferromagnetic", "kind_of_order_is_decided_in_this_method": false, "net_moment_μB_per_formula_unit": 4.0, "dimensions_of_bonding": 3, "is_polar": false, "nearest_neighbours_Å": {"Mn–O": 1.96, "Sr–O": 2.44, "Sr–Cl": 2.99}, "neighbours": {"Sr1": "9 O (1 at 2.44, 4 at 2.75 and 4 at 2.81 Å)", "Sr2": "4 O at 2.54 Å, 5 Cl (4 at 2.99 and 1 at 3.46 Å) and 4 Mn at 3.35 Å", "Mn": "5 O (4 at 1.96 and 1 at 2.00 Å) and 1 Cl at 3.14 Å [MnO₅ square pyramid]", "O1": "1 Mn at 2.00 Å and 5 Sr (1 at 2.44 and 4 at 2.75 Å)", "O2": "2 Mn at 1.96 Å (163° apart) and 4 Sr (2 at 2.54 and 2 at 2.81 Å)", "Cl": "5 Sr (4 at 2.99 and 1 at 3.46 Å) and 1 Mn at 3.14 Å"}, "shortest_distances_of_other_pairs_Å": {"Sr–Mn": 3.25, "Sr–Sr": 3.68, "Mn–Mn": 3.87}, "lowest_mixture_of_other_formulas": [{"formula": "Sr2Mn2O5", "space_group": "Pbam", "share_of_atoms": 0.429, "formation_energy_eV_per_atom": -2.611, "structure_is_from": "the Materials Project"}, {"formula": "Sr4Mn2O7", "space_group": "P2_1/c", "share_of_atoms": 0.309, "formation_energy_eV_per_atom": -2.769, "structure_is_by_analogy": true}, {"formula": "Sr4OCl6", "space_group": "P6_3mc", "share_of_atoms": 0.262, "formation_energy_eV_per_atom": -2.928, "structure_is_from": "the Materials Project"}], "energy_above_that_mixture_meV_per_atom": 3}, "measured": ["Measured at an unlisted temperature: a = 3.845 Å and c = 14.771 Å (Knee et al., Chemistry of Materials 14, 4249, 2002; COD 4002519). The relaxed volume is 1.1% larger. In the measured cell, the relaxed fractional coordinates put every atom within 0.04 Å of its measured place.", "The measured magnetic order is antiferromagnetic, by magnetic susceptibility (Knee and Weller, MRS Proceedings, 2002).", "The measured direction of the moments is along c (quoted by Knee et al., Physical Review B, 2003).", "A real order can be non-collinear, or repeat over a longer distance than any of the few arrangements that are calculated.", "Measured: volume 15.60 Å³/atom (diffraction).", "Measured: volume 15.54 Å³/atom (diffraction)."], "notes_on_the_results": {"notes": ["Through its 9 O, Sr1 shares faces with 5 Sr and 4 Mn, edges with 4 Sr, and corners with 8 Sr and 1 Mn. Through its 4 O and 5 Cl, Sr2 shares faces with 5 Sr and 4 Mn, edges with 4 Sr, and corners with 8 Sr and 1 Mn. Through its 5 O and 1 Cl, Mn shares faces with 8 Sr, and corners with 2 Sr and 4 Mn (Mn–O–Mn 163°).", "The strongest bonds, judged by their lengths, form a three-dimensional network, which would be layers without the Sr–Cl bonds of 3.46 Å or more.", "The relaxed crystal is itself among the listed phases, one from the Materials Project, and the Materials Project or the COD lists a sample in its space group.", "The magnetic order is undecided, since the lowest states are too close to rank with confidence.", "The Mn ions lie on a symmetry axis and, by a rough count from the net moment, may have their d level partly filled, and no run started from a Jahn–Teller distortion that alternates from ion to ion. So r²SCAN+U could have missed a gap that needs such a distortion, or an order of the orbitals or charges.", "Occupations of the d shells' natural orbitals, out of 1 for each spin, with U = 1.7 eV on Mn: Mn, majority 1.00, 0.99 × 2, 0.95, 0.53 and minority 0.22, 0.17, 0.09 × 3.", "The electrons with a U may settle in several states, and this is the lowest that a search found in this cell.", "It has no gap, as the valence and conduction bands overlap, by at least 0.63 eV.", "The crystal comes out as a metal with its U, which suits insulators: a U favours moments, and an order of charges or orbitals that would open a gap can be missed."]}, "run_times": {"relaxation_and_ground_state": ["r²SCAN+U single point, 6 runs (14 atoms, spin-polarised): from 9 s (32 k-points, light settings) to 29 s (144 k-points, light settings) on 4 vCPUs (AMD EPYC), summing to 1.7 min.", "r²SCAN+U single point, 6 runs (spin-polarised, light settings): from 12 s (28 atoms, 72 k-points) to 62 s (56 atoms, 72 k-points) on 16 vCPUs (AMD EPYC), summing to 2.4 min.", "r²SCAN+U search for the lowest filling of the orbitals, 2 runs (14 atoms, 16 k-points, spin-polarised, light settings): 11 to 22 s each on 4 vCPUs (AMD EPYC).", "r²SCAN+U relaxation, 8 runs (spin-polarised): from 27 s (14 atoms, 196 k-points, 8 steps) to 4.3 min (56 atoms, 200 k-points, 2 steps) on 16 vCPUs (AMD EPYC), summing to 11 min.", "r²SCAN+U single point with band energies, 4 runs (14 atoms, 800 k-points, spin-polarised): from 25 s (bands at 17 k-points) to 42 s (bands at 330 k-points) on 16 vCPUs (AMD EPYC), summing to 2.2 min.", "Together these used 4.3 vCPU-hours."]}}